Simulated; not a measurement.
{"formula": "BaSnS3", "space_group": "Pnma", "property": "point defect", "of": {"defect": "La on Ba's site"}, "method": {"name": "HSE06 supercell at one k-point, with the atoms held where r²SCAN+rVV10 left them after a search in PBEsol, and corrected for its size", "program": "VASP 6.6.1, with our DFT code for the band gap and the permittivities, and pydefect 0.10.1 for the correction"}, "notes": ["Charges from +1 to −1 were calculated, in a supercell of 80 atoms whose images lie 11.6 Å apart. There, at one mean-value k-point, away from Γ, VASP relaxed ten defect structures with PBEsol, and then, with r²SCAN+rVV10, the best at each charge that the defect held. A relaxation stops, often at its first step in the second functional, once it is predicted to gain under 4 meV more in the first or 8 meV in the second, and that gain is counted. One that runs out of steps may have up to 50 meV left. The size correction (after Kumagai and Oba) uses a static permittivity of 12 to 20 by axis.", "Only the nearest neighbours are listed, so longer bonds may be left out.", "A shallow level's depth isn't the hybrid's own, since the model takes its mass and permittivity from the study in r²SCAN.", "The remaining notes are on the crystal's structure and ground state.", "The gap in r²SCAN+rVV10 is typically 20 to 30% too narrow, by our tests."], "caution": "Some of these results are doubtful; see the notes after them.", "structure": {"cell": {"a": 8.533, "b": 3.933, "c": 14.56}, "sites": [["Ba", "4c", 0.0775, 0.25, 0.174], ["Sn", "4c", 0.3322, 0.25, 0.9427], ["S", "4c", 0.21, 0.25, 0.7903], ["S", "4c", 0.3387, 0.25, 0.5025], ["S", "4c", 0.4719, 0.25, 0.1011]], "relaxed_in": "r²SCAN+rVV10", "starting_structure": "a calculated one from the Materials Project"}, "values": {"host_band_gap_eV": 1.69, "stable_charges": [1, 0], "further_charges_may_be_stable": true, "transition_levels": [{"charges": "+1/0", "above_valence_band_eV": 1.65, "below_conduction_band_eV": 0.04, "kind": "shallow donor"}]}, "ground_state": {"method": "r²SCAN+rVV10", "program": "our DFT code", "energy_above_hull_meV_per_atom": 0, "magnetic_order": "none"}, "notes_on_the_results": {"notes": ["VASP then ran HSE06 on two of the defect's structures and on the perfect cell, with the atoms held. Those are the states that were stable in r²SCAN or might become so, with any other spin that lay lowest in PBEsol but that neither of the two could hold, and the hybrid hasn't tested any other charge. The valence-band top is the perfect cell's highest level, moved by r²SCAN's step from its k-point to the true top, and the gap of 1.7 eV is HSE06's by our DFT code. These values leave out spin–orbit coupling, which hardly changes the ground state's gap.", "As the Fermi level rises through the gap, the defect's charge goes from +1 to 0. (+1/0) is shallow: no deeper state of its electron was found, and a hydrogen-like model with a calculated band mass of 0.7 free-electron masses binds it by roughly 0.04 eV. No negative state was found to be stable in the gap (but no starting structure put a second electron into the first one's distortion).", "Counting from the valence-band top, the study from r²SCAN+rVV10's energies, in the same gap, has (+1/0) at 1.64 eV. That study's energy at a charge of 0 isn't plain r²SCAN's, whose self-interaction tends to spread a carrier. The trapped electron's energy is taken from its orbital, as calculated in the same structure without that carrier. Not all of that study's levels are settled.", "At a charge of +1, it has 9 S at 3.00 to 3.55 Å, where Ba had 9 S at 3.17 to 3.53 Å.", "Where La has a partly filled d or f shell, its levels are less sure, since its structures and spins come from semilocal functionals, and a hybrid too can misplace such a shell. At a charge of −1 the extra electrons spread widely from each of the search's usual starting structures that settled in PBEsol, whose conduction band lies too low. So four distorted starting structures were relaxed again at a k-point where that band lies 0.10 eV higher. None gave a settled structure with those electrons localised in the gap. A DX centre isn't ruled out."], "on_the_method": {"known_error": "Twenty donors' levels were 0.13 eV from measured ones on average, but the eight deeper than 0.1 eV were 0.3 off and the worst 1.2."}}, "run_times": {"this_property": ["Our DFT code, r²SCAN single point, 2 runs (20 atoms): 16 s (20 k-points) and 21 s (84 k-points) on 4 vCPUs (AMD EPYC).", "Our DFT code, r²SCAN single point with band energies, 2 runs (20 atoms, 20 k-points): 7 s (bands at 25 k-points) and 12 s (bands at 46 k-points) on 16 vCPUs (AMD EPYC).", "Our DFT code, r²SCAN single point with band energies (20 atoms, 20 k-points, bands at 7 k-points): 9 s on 4 vCPUs (AMD EPYC).", "Our DFT code, HSE06 single point with band energies (20 atoms, 32 k-points, bands at 4 k-points): 2.7 min on 32 vCPUs (AMD EPYC).", "Our DFT code, r²SCAN single point with band energies (20 atoms, 42 k-points, bands at 4 k-points): 19 s on 4 vCPUs (AMD EPYC).", "Our DFT code, r²SCAN DFPT Γ-point phonons, permittivity and Born charges with their ground state (20 atoms, 48 k-points, further k-points of its own for the field's response): 87 s on 16 vCPUs (AMD EPYC).", "pydefect, finite-size charge corrections, 15 runs: 2 to 4 s each on 4 vCPUs (AMD EPYC), summing to 42 s.", "Its runs, timed or not, include those on the perfect crystal, and the semilocal search for the defect's structures."]}}